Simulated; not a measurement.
{"formula": "ScFeRh2", "space_group": "Fm-3m", "property": "plasma frequency and Fermi velocity", "method": {"name": "r²SCAN", "program": "The DFT code and BoltzTraP2 26.3.1", "known_error": "In our tests on 28 metals, its plasma frequencies missed the measured ones by 13% in the median and were mostly too high, most of all in the magnets Fe and FeSn, at 1.7 and 2.6 times the measured."}, "notes": ["BoltzTraP2 interpolated the bands from 286 irreducible k-points. The sums over the Fermi surface are at 300 K, without spin–orbit coupling. The plasma frequency is Drude's, unscreened. All electrons are taken to have one mean free path λ, which isn't calculated. Correlations that make electrons heavier are left out.", "These are the figures of the magnetic order that is given, and can change much with that order.", "The remaining notes are on the crystal's structure and ground state.", "r²SCAN puts the magnetic metals Cr, Fe and Co too low in energy beside many of their compounds, so one that has been made can seem unstable, most of all where that element is among its competing phases.", "r²SCAN can give a metal moments that are too large, or that the real one lacks, and can choose the wrong order."], "values": {"plasma_frequency_eV": 3.99, "rms_fermi_velocity_1e5_m_per_s": 4.58, "resistivity_times_mean_free_path_1e-16_ohm_m2": 17.2, "spin_polarisation_of_current_percent": 41}, "structure": {"cell": {"a": 6.194}, "sites": [["Sc", "4a", 0, 0, 0], ["Fe", "4b", 0.5, 0.5, 0.5], ["Rh", "8c", 0.25, 0.25, 0.25]], "relaxed_in": "r²SCAN", "starting_structure": "a calculated one from the Alexandria database"}, "ground_state": {"method": "r²SCAN", "program": "dft", "energy_above_hull_meV_per_atom": 41, "magnetic_order": "ferromagnetic"}, "notes_on_the_results": {"notes": ["The mean plasma frequency is 3.36 eV for the majority spin and 2.17 eV for the minority spin, which add in squares. In these sums the two spins have 0.09 and 0.34 states per eV and atom, with root-mean-square velocities of 8.44 and 2.79 × 10⁵ m/s. With one relaxation time, the current's spin polarisation is 41%, in favour of the majority spin."]}, "run_times": {"this_property": ["r²SCAN single point with band energies, 5 runs (4 atoms, 15×15×15 k-mesh, spin-polarised): from 12 s (bands at 56 k-points) to 21 s (bands at 320 k-points) on 4 vCPUs (AMD EPYC), summing to 88 s.", "BoltzTraP2, band interpolation and Boltzmann transport, 3 runs (4 atoms): from 19 s (9 bands, 286 irreducible k-points) to 25 s (8 bands, 56 irreducible k-points) on 4 vCPUs (AMD EPYC), summing to 67 s.", "Together these used 10 vCPU-minutes."]}}